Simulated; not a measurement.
{"material": "amorphous In₉₂Mg₈ oxide", "nominal_atomic_percent": {"In": 37.4, "Mg": 3.25, "O": 59.35}, "how_its_cells_were_made": "The learned potential PET-MAD-S 1.6 cooled 6 melts of about 102 atoms (starting temperature 3000 to 3400 K) at 67 to 620 K/ps, with its pressure corrected to DFT's, to 45% of their starting temperature, and then to 300 K in a few ps. VASP, in r²SCAN+rVV10 without spin, then relaxed each glass's atoms and volume at 0 K. Springs kept the hot anions from pairing. So fast a quench leaves more disorder than a real glass has, and the composition may really crystallise or unmix.", "cell": "Number 6 of 6. One cell's values scatter about the glass's.", "atoms_in_the_cell": {"In": 38, "Mg": 4, "O": 61}, "structure": {"method": "A learned potential's quench, last relaxed in r²SCAN+rVV10 by our DFT code.", "cubic_cell_side_angstrom": 10.985, "positions_angstrom": {"In": [[8.21, 4.51, 5.38], [0.04, 7.07, 4.33], [2.32, 4.33, 2.12], [3.84, 9.71, 9.42], [1.56, 8.81, 1.12], [8.03, 1.96, 2.94], [5.97, 10.01, 3.93], [1.19, 0.85, 9.78], [0.15, 2.2, 4.94], [9.04, 9.48, 2.16], [1.14, 7.15, 9.09], [3.72, 1.07, 1.21], [9.48, 9.49, 10.13], [2.9, 4.93, 5.41], [1.5, 10.3, 4.26], [7.66, 6.81, 2.38], [0.02, 4.68, 7.41], [6.69, 7.39, 9.22], [3.45, 7.86, 6.64], [1.9, 3.97, 10.01], [9.08, 10.54, 5.28], [9.16, 1.72, 7.97], [8.53, 1.55, 10.85], [9.84, 6.13, 10.87], [4.87, 4.78, 8.08], [2.45, 2.33, 7.18], [7.18, 4.37, 0.24], [6.31, 7.22, 5.62], [6.16, 9.95, 0.75], [6.75, 10.41, 7.53], [9.32, 7.63, 7.24], [3.23, 7.43, 3.42], [10.39, 4.09, 2.27], [5.93, 2.16, 5.89], [5.46, 4.28, 2.99], [5.49, 1.92, 9.27], [0.79, 10.05, 7.23], [0.54, 1.06, 1.89]], "Mg": [[3.83, 10.83, 6.5], [3.44, 1.71, 4.09], [7.88, 4.43, 8.41], [4.38, 6.47, 0.28]], "O": [[0.85, 2.69, 8.61], [10.77, 8.84, 8.57], [0.58, 7.39, 0.02], [0.75, 5.54, 3.04], [4.78, 0.43, 10.49], [4.71, 8.28, 4.66], [9.92, 6.01, 5.83], [8.02, 8.96, 8.56], [5.95, 5.65, 1.45], [1.36, 8.49, 3.24], [9.31, 7.81, 3.35], [2.4, 0.32, 2.69], [7.0, 2.51, 1.17], [8.13, 10.59, 0.53], [7.79, 0.93, 6.33], [7.91, 5.83, 9.91], [3.96, 2.82, 2.49], [3.41, 7.8, 1.41], [2.04, 1.15, 5.4], [6.69, 3.06, 4.12], [4.52, 6.06, 6.41], [8.0, 10.94, 3.5], [8.73, 5.17, 1.58], [10.5, 0.74, 6.61], [5.22, 0.01, 2.21], [3.91, 3.11, 5.64], [6.81, 8.71, 2.41], [10.13, 0.49, 9.61], [10.22, 6.21, 8.65], [0.24, 4.52, 0.31], [9.42, 3.25, 4.11], [9.7, 2.06, 1.58], [10.82, 10.14, 1.16], [4.85, 0.51, 4.91], [6.16, 3.81, 9.5], [1.88, 5.36, 8.3], [6.58, 3.95, 6.85], [8.83, 3.17, 9.63], [8.81, 7.96, 0.46], [3.7, 5.35, 3.49], [1.06, 2.83, 3.03], [3.19, 4.88, 0.37], [10.4, 8.94, 5.83], [2.3, 10.25, 10.76], [4.89, 9.34, 7.52], [3.65, 3.15, 8.71], [10.68, 0.32, 3.88], [2.54, 8.41, 8.4], [2.39, 0.29, 8.1], [6.97, 5.82, 4.19], [2.06, 6.83, 5.31], [4.88, 6.38, 9.34], [1.21, 3.75, 5.97], [2.4, 9.56, 5.93], [9.25, 3.63, 7.02], [7.22, 9.23, 5.65], [1.92, 2.01, 0.37], [5.43, 8.64, 10.39], [5.12, 1.02, 7.47], [7.43, 6.59, 7.26], [7.38, 0.85, 9.06]]}}, "density": {"method": "The volume that VASP's r²SCAN+rVV10 gave after the learned potential's quench.", "known_error": "It was 4% from the measured density (root mean square) in 45 oxide glasses and dense films.", "g_per_cm3": 6.81}, "thermal_conductivity": {"method": "Calculated by the harmonic theory of Allen and Feldman, in r²SCAN+rVV10 without spin, by our plane-wave PAW DFT code. That relaxed the cell's atoms again at its volume, to 0.003 eV/Å, and found its force constants by perturbation theory, at 500 eV and Γ. They were interpolated to 4×4×4 wavevectors, with the long-ranged forces of the Born charges. A mode's diffusivity sums its couplings to the others by the heat flux, and we gave that sum's delta function a Gaussian's standard deviation of 0.99 meV, which is four spacings of the lower half of the modes. The modes have Bose–Einstein statistics, and the structure is frozen at every temperature. Anharmonicity, the long free paths of sound waves, any electrons' heat and a film's interfaces are left out.", "known_error": "It usually reads low, and it failed its check on films. For about 55 bulk oxide glasses at room temperature, it gave a median 0.8 of the measured value, and 0.65 to 1.1 for eight in ten. About a quarter of those were measured as diffusivities, which we multiplied by our own heat capacities. For 19 oxide and nitride films the median was 0.8 too, but that range was 0.5 to 1.6, and it predicted the changes between one laboratory's films no better than assuming none. In–Zn and In–Ga–Zn oxides read 0.45 to 0.75, and no oxide of Hf or Zr could be checked. Other temperatures are nearly unchecked, and the cold values can be much lower still, as Si₃N₄'s was at 100 K.", "cautions": ["Some of these results are doubtful; see the notes after them."], "at_300_k_w_per_m_k": 0.852, "along_x_y_and_z_at_300_k_w_per_m_k": [0.804, 0.869, 0.882], "by_temperature_w_per_m_k": {"100 K": 0.472, "150 K": 0.626, "200 K": 0.732, "250 K": 0.804, "300 K": 0.852, "400 K": 0.909, "500 K": 0.939, "600 K": 0.957}, "notes_on_the_results": {"cautions": ["In this cell, the Bragg reflections are near or over our limit for a glass, so there may be some crystalline order."]}}, "dielectric_response": {"method": "Perturbation theory in r²SCAN+rVV10 by our DFT code, on a shifted 2×2×2 mesh, with the ions' part from the harmonic modes at Γ. One soft mode can dominate that part in a cell.", "known_error": "These weren't themselves checked against measurements. In 356 oxide cells both constants were a median 2% above those of a method in VASP, whose static constant erred by about 25% against measured oxides. That one was 1.6 to 1.8 times too high for five of nine films with much La or Zr, and only 0.4 to 0.6 of the four highest measured constants, those of Nb₂O₅, SrTa₂O₆, LaLuO₃ and a bismuth borate.", "electronic_dielectric_constant": 4.51, "static_dielectric_constant": 17.6, "mean_born_charges_e": {"In": 3.26, "Mg": 2.13, "O": -2.17}}, "notes_on_the_results": {"remarks": ["2 of the 6 melts showed Bragg peaks at first, and ended amorphous only when cooled again, faster."]}, "run_times": ["r²SCAN+rVV10 relaxation, perturbation theory with a field and Allen–Feldman sums in our DFT code (103 atoms): 713 s on 16 vCPUs (AMD EPYC)."]}